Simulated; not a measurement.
{"formula": "Ta2IrSi2", "space_group": "C2/m", "property": "orbital make-up of the electronic states", "method": {"name": "r²SCAN, with Löwdin's projections of the states", "program": "our DFT code", "known_error": "In our tests on 61 crystals, our DFT code and VASP agreed within 0.05 eV on a centre and 1 point on a share nine times in ten, but another choice of orbitals often changes a share by 10 to 60% of itself, and typically moves a centre by 0.1 eV, or by 0.3 for an early metal's d and 0.7 for a metal's p."}, "notes": ["Our DFT code projects the states on free atoms' orbitals, made orthogonal by Löwdin's method, and our own script averages over energy, so counts and shares are approximate.", "A shell's centre is the mean energy of the middle 80% of its filled states, over all its element's atoms, and its marks are the means around their 10% and 90% points. Its count includes its share of the bonds, so a formally empty shell has one too.", "Energies are from the Fermi level, and states are counted down to −12 eV, or −17 for Ta 5d and Si 3p. A shell may have gaps between its marks, so its centre is a mean and needn't be a level. Weight in a distant band can pull a mark far out, and the centre too.", "Densities of states are of both spins, and are converged to about 5%, except beside narrow peaks and in dips. Those at the Fermi level are averaged over about 0.1 eV, so beside a steep edge they take in its tail.", "The rest of the states lies in shells that aren't named, such as most elements' outer s, or in no orbital, as between the atoms. Most metals' empty p shells aren't projected on, so their neighbours' counts and shares take in part of that weight.", "These states are calculated without spin–orbit coupling, which would split Ir 5d and Ta 5d."], "values": {"filled_shells": {"Ta 5d": {"electrons_per_atom": 4.1, "centre_eV": -2.96, "lower_mark_eV": -7.1, "upper_mark_eV": -0.6}, "Ir 5d": {"electrons_per_atom": 8.1, "centre_eV": -4.13, "lower_mark_eV": -6.9, "upper_mark_eV": -1.4}, "Si 3p": {"electrons_per_atom": 2.9, "centre_eV": -4.92, "lower_mark_eV": -8.3, "upper_mark_eV": -1.9}}, "states_at_the_fermi_level_per_eV_per_atom": 0.29, "mean_states_per_eV_per_atom_in_ranges_from_the_fermi_level": {"−1.5 to 0 eV": 0.48, "−0.3 to 0 eV": 0.49, "0 to 0.3 eV": 0.29, "0 to 1.5 eV": 0.48}, "shares_at_the_fermi_level_percent": {"Ta 5d": 64, "Ir 5d": 19, "Si 3p": 9, "the rest": 8}, "states_at_the_fermi_level_per_eV_per_atom_of_its_element": {"Ta 5d": 0.47, "Ir 5d": 0.28, "Si 3p": 0.064}}, "structure": {"cell": {"a": 9.993, "b": 3.784, "c": 9.106, "beta": 118.9}, "sites": [["Ta", "4i", 0.0233, 0, 0.1846], ["Ta", "4i", 0.1891, 0, 0.5982], ["Ir", "4i", 0.2893, 0, 0.1402], ["Si", "4i", 0.3669, 0, 0.9313], ["Si", "4i", 0.4711, 0, 0.6127]], "relaxed_in": "r²SCAN", "starting_structure": "a calculated one from the Alexandria database"}, "ground_state": {"method": "r²SCAN", "program": "our DFT code", "energy_above_hull_meV_per_atom": 121, "magnetic_order": "none"}, "notes_on_the_results": {"notes": ["Within 1.5 eV of the Fermi level the density of states, per eV and atom and averaged over about 0.1 eV, is highest (0.72) at +1.35 eV. Within 1.5 eV of the Fermi level it is lowest (0.26) at +0.05 eV."]}, "run_times": {"this_property": ["Our DFT code, r²SCAN single point with density of states (10 atoms, 10×10×10 k-mesh, 19×19×19 k-mesh for the density of states): 2.0 min on 16 vCPUs (Intel Xeon)."]}}